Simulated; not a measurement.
{"step": "CH3C(O)CHC(CH2)O* → CH3C(CH)O* + CH2CO*", "face": "MnP-type RhSi(011)", "about": "Part of a network of reactions for the thermal atomic layer deposition of RhSi on itself. The slab was cut from the crystal at rev-vdW-DF2's lattice (a = 5.570, b = 3.107, c = 6.393 Å), and is 7.0 Å thick, with its lowest 50% of atoms held and Si outermost. In rev-vdW-DF2 it had the lowest surface energy of 38 endings of 9 low-index faces that aren't polar, each in its smallest cell, at chemical potentials midway between those of the film's equilibria with its two neighbouring solids. In rev-vdW-DF2's tests of this slab with Cl, CO and an adatom, a finer k-mesh than the energies' moved an energy of adsorption by up to 0.02 eV (1.2%), and more held layers by 0.05 eV (3.8%), where the percentages are of those energies' mean size. The film is taken to be this form of the crystal, though it may grow in another, or be amorphous.", "method": "Plane-wave PAW DFT in our DFT code. rev-vdW-DF2 made the structures and vibrations, from starts that learned potentials proposed, and r²SCAN+rVV10, optB88-vdW and RPBE are single points on those structures. optB88-vdW is close kin to rev-vdW-DF2, so their agreement shows little, and RPBE has no dispersion, so it binds large fragments too weakly. A star marks what is adsorbed. Each fragment is alone in its cell on a clean face, where a film that grows is crowded and rough. Energies are electronic, with no zero-point energy unless they say so. The slab is Rh48Si48, with its lowest 48 atoms held, in a cell of 1.58 nm² by 25 Å, with a dipole correction. Its k-mesh is 2×2 shifted for structures and 2×2 shifted for energies, which are extrapolated from a Gaussian smearing of 0.2 eV. Each energy had a search for lower electronic states. rev-vdW-DF2's also tested for a magnet, and the other methods have spin only where it found one. Wavenumbers are with the slab held still, so by the reduced mass the stretch of a bond to one of its atoms is too low, by up to about half where that atom is much the lighter. Reactants and products are each at their lowest found, and apart, from runs that aren't among those timed here. Atoms count as bonded within 1.22 times the sum of their covalent radii plus 0.1 Å, and hollows of different stacking aren't told apart.", "search": "The learned potential PET-MAD began 18 scans and 40 guesses with the bonds half made, and refined the lowest, which it also tried at 24 other places. Another learned potential climbed from 32 copies of the lowest tops. DFT tried 2 of the lowest paths, and a lower one may exist. Moves between sites and conformers are taken to be faster than the step. One calculator jumped between all these structures, which is the likely cause of any warning on its trajectory's energy.", "known_errors": ["Against 15 barriers of small molecules on Ru, Rh, Ir and NiAl, derived from measurements (three are those of functionals that match molecular beams, one of them RPBE), the mean absolute error was 0.41 eV (46% of the mean size) in rev-vdW-DF2, 0.50 (55%) in r²SCAN+rVV10, 0.35 (39%) in optB88-vdW and 0.16 (18%) in RPBE. On average rev-vdW-DF2 put the 7 from the gas 0.56 eV (77%) too low, the 5 splittings on the surface 0.29 eV (31%) too low and the 3 recombinations 0.28 eV (22%) too high. In rev-vdW-DF2, 29 differences between them of over 0.2 eV (0.87 on average) were 58% off, and 86% had the right sign. So rev-vdW-DF2 missed our pass mark (0.2 eV and 25%, with differences under 50% off and 85% right in sign). RPBE met it. Trends between faces are barely tested. No measured case had a halogen, a precursor or a large ligand, or was on Mo or a silicide.", "A random 162 steps were searched again on PET-MAD alone, about three times as hard and from another seed. In rev-vdW-DF2 its top was over 0.1 eV lower (about 14% of a typical barrier) in 24, and that much higher in 11. Only 10 of the lower ones were converged saddles that lead to the products, and those were at most 0.5 eV lower.", "As a test of the program alone, VASP made r²SCAN+rVV10 single points on the same structures for 1099 steps of smaller fragments without spin. Its barriers differed from our DFT code's by a mean 0.004 eV (0.6% of their mean size), and by at most 0.03."], "outcome": "The top is a saddle that was converged on DFT's forces, with a negative curvature along its mode. DFT relaxations from its two sides gave the structures before and after it. Those could stop at 0.05 eV/Å, so either may be a shelf and no true minimum.", "top_above_the_reactants_eV": {"rev-vdW-DF2": 1.24, "r²SCAN+rVV10": 1.3, "optB88-vdW": 1.35, "RPBE": 1.23, "range": "0.12 eV, 9% of their mean size (0.11 eV without RPBE)"}, "reaction_energy_eV": {"rev-vdW-DF2": 0.45, "r²SCAN+rVV10": 0.34, "optB88-vdW": 0.6, "RPBE": 0.26, "range": "0.34 eV, 82% of their mean size (0.26 eV without RPBE)", "signs": "agree"}, "rates": {"about": "By transition-state theory, at kT/h over the highest in free energy of the top and the two sides, with no tunnelling, diffusion or count of equivalent paths. Where two fragments meet, a constant is per site, and is to be multiplied by both coverages. The adsorbate's atoms vibrate harmonically on a rigid slab, with imaginary modes and those under 50 cm⁻¹ raised to that, which understates the entropy of what is loosely bound.", "°C": [200, 300, 400], "forward": {"rev-vdW-DF2_zero_point_change_to_the_top_eV": -0.05, "rev-vdW-DF2_prefactor_over_the_top_at_300_°C_per_s": "3.8e+12", "log10_rate_constant_per_s": {"rev-vdW-DF2": [-0.1, 2.2, 3.7], "r²SCAN+rVV10": [-0.7, 1.7, 3.3], "optB88-vdW": [-1.3, 1.2, 2.9], "RPBE": [0.1, 2.3, 3.8], "range": [1.4, 1.1, 0.9], "range_without_RPBE": [1.2, 1.0, 0.8]}}, "backward": {"rev-vdW-DF2_zero_point_change_to_the_top_eV": -0.01, "rev-vdW-DF2_prefactor_over_the_top_at_300_°C_per_s": "2.7e+12", "log10_rate_constant_per_s": {"rev-vdW-DF2": [4.1, 5.6, 6.6], "r²SCAN+rVV10": [2.3, 4.1, 5.4], "optB88-vdW": [4.6, 6.0, 6.9], "RPBE": [2.2, 4.0, 5.3], "range": [2.4, 2.0, 1.6], "range_without_RPBE": [2.3, 1.9, 1.5]}}}, "in_rev-vdW-DF2": {"apart": {"CH3C(O)CHC(CH2)O*": "C to 1 Si; O to 1 Si (×2)", "CH2CO*": "C to 1 Si; C to 1 Rh and 2 Si; O to 1 Si", "CH3C(CH)O*": "C to 1 Rh and 1 Si; O to 1 Si"}, "along_the_path": {"before": {"eV_against_the_top_on_the_structures_mesh": -1.19, "parting_C4–C6_Å": 1.43, "bonded": "C to 1 Si; O to 1 Si (×2)"}, "top": {"eV_against_the_top_on_the_structures_mesh": 0.0, "parting_C4–C6_Å": 2.13, "bonded": "C to 1 Si; C to 1 Rh and 1 Si; O to 1 Si (×2); C to 1 Rh"}, "after": {"eV_against_the_top_on_the_structures_mesh": -0.35, "parting_C4–C6_Å": 3.53, "bonded": "C to 1 Si; C to 1 Rh and 2 Si; O to 1 Si (×2); C to 1 Rh and 1 Si"}}, "at_the_top": {"bonds_to_the_slab_Å": {"C1–Si(s)": [2.02], "C4–Rh(s)": [2.05], "C4–Si(s)": [2.4], "O5–Si(s)": [1.76], "C6–Rh(s)": [2.09], "O13–Si(s)": [1.75]}, "own_bonds_Å": {"C1–C4": 1.48, "C4–O5": 1.34, "C6–C8": 1.39, "C8–C9": 1.49, "C8–O13": 1.33}, "bader_charge_e": -1.91, "bader_charges_e": {"C1": -0.49, "C4": 0.51, "O5": -1.3, "C6": -0.17, "C8": 0.6, "C9": 0.03, "O13": -1.32}, "work_function_eV": {"clean": 4.84, "with_it": 4.44}, "d_band_centre_of_the_bonded_atoms_when_clean_eV": -2.07, "largest_move_of_a_slab_atom_Å": 0.26, "wavenumbers_cm-1": "263i 84 142 146 180 195 198 269 328 329 416 434 468 557 593 622 665 726 904 907 946 981 991 1004 1066 1077 1179 1283 1349 1370 1373 1414 1450 2936 2953 2985 3036 3049 3064", "structure_Å": "C1 0.00 0.00 1.95; H2 -0.35 0.51 2.86; H3 0.10 -1.09 2.08; C4 1.17 0.65 1.31; O5 1.39 1.93 1.68; C6 3.11 -0.23 1.31; H7 3.40 0.74 1.73; C8 3.03 -1.27 2.23; C9 2.84 -1.09 3.70; H10 1.92 -1.60 4.03; H11 3.68 -1.55 4.25; H12 2.78 -0.02 3.96; O13 3.07 -2.54 1.84; Si(s) -1.08 0.13 0.25; Rh(s) 1.14 0.32 -0.71; Si(s) 1.32 2.73 0.11; Rh(s) 3.72 -0.59 -0.66; Si(s) 3.50 -2.89 0.18"}}, "run_times": ["a search for a fragment's poses with the learned potential PET-MAD (109 atoms): 841 s on 16 vCPUs (AMD EPYC).", "a search for a step's saddles with the learned potential PET-MAD (109 atoms): 1,137 s on 16 vCPUs (AMD EPYC).", "rev-vdW-DF2 search for a saddle and its ends in our DFT code, with the learned potential PET-MAD choosing the steps (109 atoms): 2,060 s on 16 vCPUs (Intel Xeon).", "rev-vdW-DF2 relaxation of a slab in our DFT code (96 atoms): 34 s on 16 vCPUs (AMD EPYC).", "rev-vdW-DF2 single point on a slab in our DFT code, with a search for lower electronic states, 3 runs (96 to 109 atoms): 30 to 244 s each on 16 vCPUs (AMD EPYC).", "r²SCAN+rVV10 single point on a slab in our DFT code, with a search for lower electronic states, 2 runs (96 to 109 atoms): 138 to 145 s each on 16 vCPUs (AMD EPYC).", "optB88-vdW single point on a slab in our DFT code, with a search for lower electronic states, 2 runs (96 to 109 atoms): 26 to 143 s each on 16 vCPUs (AMD EPYC, Intel Xeon).", "RPBE single point on a slab in our DFT code, with a search for lower electronic states, 2 runs (96 to 109 atoms): 19 to 26 s each on 16 vCPUs (AMD EPYC).", "searches for saddles and their ends with a learned potential, and not DFT (109 atoms): 52 s on one shared H100.", "rev-vdW-DF2 force constants of an adsorbate by finite differences in our DFT code, 3 runs (109 atoms): 446 to 2,610 s each on 16 vCPUs (AMD EPYC, Intel Xeon)."]}